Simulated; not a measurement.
{"formula": "C30H30N2O16Tm2", "space_group": "P-1", "property": "effective masses", "method": {"name": "r²SCAN+rVV10 without spin–orbit coupling or phonons, as the bare bands' conductivity masses, averaged over each edge's carriers at 300 K", "program": "Our DFT code and BoltzTraP2 26.3.1"}, "notes": ["A carrier's mass is the harmonic mean over directions.", "The distance to the next band is the least at one k-point, among the states within 0.1 eV of the edge.", "A density-of-states mass gives the effective density of states at 300 K, and can lie under the conductivity mass where a band isn't parabolic.", "Real 4f levels, which are left out, can lie within the gap, and then take the place of a band edge.", "Values are capped at 50 mₑ. A heavier mass is only rough, and the interpolation's noise can make it far too light.", "Coordinates of k are in the reciprocal axes of the conventional cell.", "The remaining notes are on the crystal's structure and ground state.", "Tm is calculated as trivalent, with its 4f electrons held in the core, so their moment and levels are left out. Its PAW file is pslibrary's, regenerated with an added f projector that was set by agreement with VASP.", "Tm's empty 4f level may really lie below the conduction band, and narrow the gap.", "The gap in r²SCAN+rVV10 is usually too narrow, unless a real 4f level lies inside it."], "caution": "Some of these results are doubtful; see the notes after them.", "structure": {"cell": {"a": 8.422, "b": 10.208, "c": 10.732, "alpha": 61.9, "beta": 70.95, "gamma": 84.23}, "sites": [["N", "2i", 0.117, 0.2242, 0.2917], ["H", "2i", -0.0942, 0.0854, 0.452], ["H", "2i", -0.0453, 0.2328, 0.4827], ["H", "2i", 0.0341, 0.333, 0.8871], ["H", "2i", 0.137, 0.729, 0.6566], ["H", "2i", 0.1437, 0.1713, 0.7339], ["H", "2i", 0.0545, 0.1497, 0.1612], ["H", "2i", 0.0774, 0.4214, 0.609], ["H", "2i", 0.254, 0.6202, 0.9832], ["H", "2i", 0.1592, 0.0208, 0.2849], ["H", "2i", 0.2376, 0.4282, 0.6524], ["H", "2i", 0.3035, 0.9829, 0.8887], ["H", "2i", 0.2734, 0.1788, 0.1215], ["H", "2i", 0.3448, 0.3426, 0.1716], ["H", "2i", 0.4777, 0.7419, 0.7012], ["H", "2i", 0.5221, 0.956, 0.741], ["Tm", "2i", 0.3654, 0.5657, 0.3328], ["C", "2i", -0.0495, 0.2016, 0.3998], ["C", "2i", 0.0169, 0.4066, 0.9362], ["C", "2i", 0.0813, 0.096, 0.8503], ["C", "2i", 0.0898, 0.8937, 0.0855], ["C", "2i", 0.1426, 0.5687, 0.9903], ["C", "2i", 0.1593, 0.4742, 0.9267], ["C", "2i", 0.1705, 0.9908, 0.9358], ["C", "2i", 0.185, 0.7744, 0.1732], ["C", "2i", 0.1531, 0.1385, 0.2104], ["C", "2i", 0.2277, 0.3268, 0.2621], ["C", "2i", 0.3292, 0.4435, 0.8501], ["C", "2i", 0.4569, 0.7523, 0.4527], ["C", "2i", 0.4897, 0.8553, 0.6135], ["C", "2i", 0.479, 0.8806, 0.477], ["C", "2i", 0.5119, 0.9741, 0.6361], ["O", "2i", 0.1121, 0.6872, 0.3106], ["O", "2i", 0.1868, 0.4749, 0.5721], ["O", "2i", 0.203, 0.4022, 0.3296], ["O", "2i", 0.3355, 0.758, 0.1109], ["O", "2i", 0.3435, 0.3662, 0.7826], ["O", "2i", 0.3925, 0.7742, 0.3546], ["O", "2i", 0.4581, 0.496, 0.8504], ["O", "2i", 0.5022, 0.6267, 0.5319]], "relaxed_in": "r²SCAN+rVV10", "starting_structure": "a measured one from the Crystallography Open Database"}, "values": {"electron_mass_mₑ": "over 50", "electron_masses_by_direction_mₑ": {"at 5° from [11−1]": 24, "at 10° from [1−11]": "over 50", "at 13° from [011]": "over 50"}, "electron_density_of_states_mass_mₑ": 13, "effective_density_of_conduction_states_at_300_K_per_cm3": 1.1e+21, "conduction_bottom_at": "zone-boundary point k = (0.5, −0.5, 0)", "distance_to_the_next_conduction_band_eV": 0.13, "hole_mass_mₑ": 11, "hole_masses_by_direction_mₑ": {"at 9° from [01−1]": 6.5, "at 13° from [110]": 12, "at 16° from [1−1−1]": 35}, "hole_density_of_states_mass_mₑ": 8.2, "effective_density_of_valence_states_at_300_K_per_cm3": 5.9e+20, "valence_top_at": "zone-boundary point k = (0.5, −0.5, 0)", "distance_to_the_next_valence_band_eV": 0.01}, "ground_state": {"method": "r²SCAN+rVV10", "program": "our DFT code", "energy_above_hull_meV_per_atom": 147, "magnetic_order_without_4f_moments": "none"}, "notes_on_the_results": {"notes": ["Electrons, whose edge lies at the zone-boundary point k = (0.5, −0.5, 0): 24.2 mₑ at 5° from [11−1], 69 at 10° from [1−11] and 360 at 13° from [011], with a harmonic mean of 51. Their density-of-states mass, with all bands and valleys, is 12.5 mₑ. At the edge's own wavevector, the next band lies 0.19 eV higher. Among the states within 0.1 eV of the edge, that vertical distance falls to about 0.13 eV.", "HSE06 puts the conduction bottom at zone-boundary point k = (0.5, 0, 0.5), so the electrons' masses may differ from these.", "HSE06 puts the valence top at zone-boundary point k = (0.5, 0, 0.5), so the holes' masses may differ from these.", "The remaining notes are on the crystal's structure and ground state.", "The crystal's relaxation moved far from the starting structure.", "Its volume ends 9% smaller than in the measured structure from which it began."], "on_the_method": {"known_error": "We have no test on bands as narrow as its electrons' and holes', whose masses depend strongly on the functional, and whose real carriers often hop as small polarons."}}, "run_times": {"this_property": ["Our DFT code, r²SCAN+rVV10 single point with band energies, 5 runs (80 atoms, 18 k-points): from 24 s (bands at 34 k-points) to 1.9 min (bands at 320 k-points) on 16 vCPUs (AMD EPYC), summing to 5.2 min.", "BoltzTraP2, band interpolation and Boltzmann transport (80 atoms, 12 bands, 297 irreducible k-points): 6 s on 4 vCPUs (AMD EPYC).", "Together these used 83 vCPU-minutes."]}}